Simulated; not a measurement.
{"formula": "Li3Co(CO3)(PO4)", "space_group": "P2_1/m", "property": "Bader charges", "method": {"name": "r²SCAN+U (U = 2.3 eV on Co), with Bader's analysis of the density", "program": "our DFT code", "known_error": "In our tests on over 100 crystals, our DFT code's and VASP's mean charges of an element differed by 0.01 e in the median, and by about 0.3 e at most, in perchlorates, where our DFT code's match a calculation with all the electrons."}, "notes": ["Sites are numbered by element in the order of the structure's list, and are given only where an element's atoms differ by 0.05 e or more.", "A Bader charge is not an oxidation state: in a salt it's usually smaller, and in an alloy it also counts how the atoms share the space.", "Our own script averages the atoms' charges, and gives any maximum of the density on a bond between two like atoms of a non-metal or metalloid to those atoms.", "The remaining notes are on the crystal's structure and ground state.", "In our tests on oxides, the gap in r²SCAN with a U missed measured ones by 0.5 eV on average, and was about as often too wide as too narrow.", "r²SCAN+U can choose the wrong magnetic order, or give one to a crystal that really has none."], "structure": {"cell": {"a": 4.926, "b": 6.35, "c": 8.402, "beta": 96.49}, "sites": [["Li", "2e", 0.2004, 0.25, 0.1036], ["Li", "4f", 0.2669, 0.5153, 0.7269], ["Co", "2e", 0.784, 0.25, 0.6688], ["C", "2e", 0.6706, 0.25, 0.9599], ["P", "2e", 0.2649, 0.25, 0.4095], ["O", "2e", 0.1614, 0.25, 0.5734], ["O", "2e", 0.4872, 0.25, 0.8361], ["O", "2e", 0.5817, 0.25, 0.4322], ["O", "2e", 0.5996, 0.25, 0.1023], ["O", "2e", 0.9207, 0.25, 0.933], ["O", "4f", 0.1585, 0.062, 0.3031]], "relaxed_in": "r²SCAN+U (U = 2.3 eV on Co)", "starting_structure": "a calculated one from the Materials Project"}, "values": {"mean_charges_e": {"Li": 0.91, "Co": 1.45, "C": 2.35, "P": 3.87, "O": -1.49}, "charges_of_unlike_sites_e": {"O1": -1.59, "O2": -1.34, "O3": -1.58, "O4": -1.39, "O5": -1.33, "O6": -1.58}, "mean_basin_volumes_Å3": {"Li": 3.4, "Co": 9.5, "C": 3.3, "P": 2.7, "O": 15.0}}, "ground_state": {"method": "r²SCAN+U", "program": "our DFT code", "energy_above_hull_meV_per_atom": 52, "magnetic_order": "antiferromagnetic"}, "run_times": {"this_property": ["Our DFT code, r²SCAN+U single point with Bader charges (52 atoms, 72 k-points, spin-polarised): 2.9 min on 16 vCPUs (Intel Xeon)."]}}